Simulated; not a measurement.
{"formula": "YSc2GaC", "space_group": "P4/mmm", "property": "Bader charges", "method": {"name": "r²SCAN, with Bader's analysis of the density", "program": "our DFT code", "known_error": "In our tests on over 100 crystals, our DFT code's and VASP's mean charges of an element differed by 0.01 e in the median, and by about 0.3 e at most, in perchlorates, where our DFT code's match a calculation with all the electrons."}, "notes": ["A Bader charge is not an oxidation state: in a salt it's usually smaller, and in an alloy it also counts how the atoms share the space.", "Our own script averages the atoms' charges, and gives any maximum of the density on a bond between two like atoms of a non-metal or metalloid to those atoms.", "Electrons between the atoms, as in an electride, count as an atom's unless the density has a maximum there."], "caution": "The crystal's structure or ground state is in some doubt; see the notes after the results.", "structure": {"cell": {"a": 4.506, "c": 4.808}, "sites": [["Y", "1a", 0, 0, 0], ["Sc", "2e", 0, 0.5, 0.5], ["Ga", "1c", 0.5, 0.5, 0], ["C", "1b", 0, 0, 0.5]], "relaxed_in": "r²SCAN", "starting_structure": "a calculated one from the Alexandria database"}, "values": {"mean_charges_e": {"Y": 1.63, "Sc": 1.54, "Ga": -2.31, "C": -2.39}, "mean_basin_volumes_Å3": {"Y": 15.8, "Sc": 12.5, "Ga": 38.6, "C": 18.2}}, "ground_state": {"method": "r²SCAN", "program": "our DFT code", "energy_above_hull_meV_per_atom": 26, "magnetic_order": "none"}, "notes_on_the_results": {"notes": ["The remaining notes are on the crystal's structure and ground state.", "The ground state's bands, in r²SCAN, touch or overlap only slightly, and that functional can close a real gap."]}, "run_times": {"this_property": ["Our DFT code, r²SCAN single point with Bader charges (5 atoms, 896 k-points): 11 s on 4 vCPUs (AMD EPYC)."]}}